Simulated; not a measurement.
{"formula": "NbRuB", "space_group": "Pmma", "property": "Mössbauer parameters", "of": {"nucleus": "99Ru"}, "method": {"name": "r²SCAN", "program": "dft", "known_error": "In our tests its isomer shifts missed 11 measured ones by 0.06 mm/s on average, of a range of 1.9."}, "notes": ["The parameters are for atoms at rest. Velocities are for the γ ray of 89.4 keV. The coupling is eQVzz, for the excited level's tabulated quadrupole moment Q of +231 mb (Stone, IAEA, INDC(NDS)-0833, 2021). A site's number counts its element's sites in the structure's order.", "The isomer shift is against Ru metal, from the density at the nucleus by a straight line that is fitted to the measured shifts of 11 sites. Four of those are complex ions, which we calculated in salts of our own choice. We haven't compared this nucleus's calculated couplings with measured ones.", "Where the asymmetry is near 1, the signs and Vzz's axis say little."], "caution": "The crystal's structure or ground state is in some doubt; see the notes after the results.", "structure": {"cell": {"a": 10.908, "b": 3.149, "c": 6.369}, "sites": [["Nb", "2e", 0.25, 0, 0.1434], ["Nb", "4i", 0.0439, 0, 0.7771], ["Ru", "2f", 0.25, 0.5, 0.7966], ["Ru", "4j", 0.1254, 0.5, 0.4273], ["B", "2e", 0.25, 0, 0.5491], ["B", "4j", 0.0826, 0.5, 0.0493]], "relaxed_in": "r²SCAN", "starting_structure": "a calculated one from the Materials Project"}, "values": {"sites": {"Ru1": {"isomer_shift_mm_per_s": -0.05, "quadrupole_coupling_mm_per_s": 0.5, "Vzz_1e21_V_per_m2": 6.39, "asymmetry": 0.26, "Vzz_axis": "along b"}, "Ru2": {"isomer_shift_mm_per_s": -0.11, "quadrupole_coupling_mm_per_s": 0.58, "Vzz_1e21_V_per_m2": 7.44, "asymmetry": 0.96, "Vzz_axis": "along b"}}, "mean_isomer_shift_mm_per_s": -0.09}, "ground_state": {"method": "r²SCAN", "program": "dft", "energy_above_hull_meV_per_atom": 9, "magnetic_order": "none"}, "notes_on_the_results": {"notes": ["By Löwdin's projections, Ru1's d orbitals hold 7.18 electrons, and dxy + dx²−y² − (dxz + dyz)/2 − dz² is −0.05, with z along the axis of Vzz; Ru2's d orbitals hold 7.20 electrons, and dxy + dx²−y² − (dxz + dyz)/2 − dz² is +0.01, with z along the axis of Vzz. These counts move charge from anions to cations, so they compare only between sites with like neighbours, and to about 0.03 electron. A positive imbalance makes Vzz more positive, but uneven p orbitals, which aren't counted, often outweigh it.", "The remaining notes are on the crystal's structure and ground state.", "Learned potentials relaxed some other structures of this formula and put them higher, and DFT didn't calculate them, so one may still be lower."]}, "run_times": {"this_property": ["r²SCAN single point with electric field gradients, 2 runs (18 atoms): 10 s (384 k-points) and 15 s (784 k-points) on 16 vCPUs (AMD EPYC).", "r²SCAN single point (18 atoms, 384 k-points): 15 s on 16 vCPUs (AMD EPYC).", "Together these used 11 vCPU-minutes."]}}